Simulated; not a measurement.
{"formula": "BaPoS3", "space_group": "Pnma", "property": "Bader charges", "method": {"name": "r²SCAN+rVV10, with Bader's analysis of the density", "program": "our DFT code", "known_error": "In our tests on over 100 crystals, our DFT code's and VASP's mean charges of an element differed by 0.01 e in the median, and by about 0.3 e at most, in perchlorates, where our DFT code's match a calculation with all the electrons."}, "notes": ["A Bader charge is not an oxidation state: in a salt it's usually smaller, and in an alloy it also counts how the atoms share the space.", "Our own script averages the atoms' charges, and gives any maximum of the density on a bond between two like atoms of a non-metal or metalloid to those atoms.", "The values leave out spin–orbit coupling.", "The remaining notes are on the crystal's structure and ground state.", "Nearly all the compounds of Po from which the hull is built are copies of like elements' compounds, so a missing competing phase is likelier than usual.", "Without spin–orbit coupling, the gap in r²SCAN+rVV10 of a compound of Pb, Bi or Po can be far wider than the real one, as it is in PbTe and Bi₂Te₃.", "With spin–orbit coupling a gap in r²SCAN+rVV10 is usually too narrow, so it needn't be nearer the real one than the gap without."], "values": {"mean_charges_e": {"Ba": 1.55, "Po": 1.34, "S": -0.96}, "mean_basin_volumes_Å3": {"Ba": 28.0, "Po": 22.2, "S": 30.6}}, "structure": {"cell": {"a": 7.205, "b": 7.036, "c": 11.205}, "sites": [["Ba", "4c", 0.245, 0.25, 0.0888], ["Po", "4c", 0.4443, 0.25, 0.7516], ["S", "4c", 0.1293, 0.25, 0.5584], ["S", "8d", 0.1311, 0.5126, 0.8436]], "relaxed_in": "r²SCAN+rVV10", "starting_structure": "a guess, made by putting other elements into another crystal's structure, with its cell estimated from like compounds, by learned potentials and a fit to DFT's volumes"}, "ground_state": {"method": "r²SCAN+rVV10", "program": "our DFT code", "energy_above_hull_meV_per_atom": 0, "magnetic_order": "none"}, "run_times": {"this_property": ["Our DFT code, r²SCAN+rVV10 single point with Bader charges (20 atoms, 90 k-points): 34 s on 16 vCPUs (Intel Xeon)."]}}